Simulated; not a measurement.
{"formula": "Tl4OF2", "space_group": "I-42m", "property": "electric field gradients and quadrupole couplings", "method": {"name": "r²SCAN+rVV10", "program": "dft", "known_error": "In our tests on 74 crystals, 83 quadrupole couplings of various elements lay typically 10% from the measured ones, and within 25% four times in five, though small ones can be far off."}, "notes": ["The gradients are for atoms at rest. Vzz is the tensor's principal value of largest size. A coupling is the size of eQVzz/h, for the isotope's tabulated quadrupole moment Q (Stone, IAEA, INDC(NDS)-0833, 2021).", "Spin–orbit coupling is left out, which can move the gradients at and beside Tl. In our tests it moved some heavy elements' by next to nothing, and Bi's in Bi₂Se₃ by over half.", "We haven't compared a gradient at Tl with measurement, so the known error doesn't cover it.", "The remaining notes are on the crystal's structure and ground state.", "The gap in r²SCAN+rVV10 is typically 20 to 30% too narrow, by our tests."], "caution": "The crystal's structure or ground state is in some doubt; see the notes after the results.", "structure": {"cell": {"a": 6.566, "c": 7.297}, "sites": [["Tl", "8i", 0.2517, 0.2517, 0.4132], ["O", "2a", 0, 0, 0], ["F", "4d", 0, 0.5, 0.25]], "relaxed_in": "r²SCAN+rVV10", "starting_structure": "a calculated one from the Alexandria database"}, "values": {"sites": {"Tl": {"Vzz_1e21_V_per_m2": -33.4, "asymmetry": 0.39}, "O": {"Vzz_1e21_V_per_m2": -3.14, "asymmetry": 0.0, "Vzz_axis": "along c", "isotope": "17O", "quadrupole_coupling_size_MHz": 1.94, "highest_NQR_line_MHz": 0.583}, "F": {"Vzz_1e21_V_per_m2": -0.74, "asymmetry": 0.0}}}, "ground_state": {"method": "r²SCAN+rVV10", "program": "dft", "energy_above_hull_meV_per_atom": 106, "magnetic_order": "none"}, "notes_on_the_results": {"notes": ["By Löwdin's projections, O's p orbital along the axis of Vzz holds 1.72 electrons, and the two across it 1.59 each on average. These counts move charge from anions to cations, so they compare only between sites with like neighbours, and to about 0.03 electron. In our tests an imbalance of under 0.2 electron followed the gradient poorly.", "The remaining notes are on the crystal's structure and ground state.", "The crystal's relaxation moved far from the starting structure."]}, "run_times": {"this_property": ["r²SCAN+rVV10 single point with electric field gradients (7 atoms, 256 k-points): 18 s on 4 vCPUs (Intel Xeon).", "r²SCAN+rVV10 single point (7 atoms, 256 k-points): 14 s on 4 vCPUs (Intel Xeon).", "Together these used 2.1 vCPU-minutes."]}}